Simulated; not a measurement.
{"formula": "Fr2Pu2O7", "space_group": "C2/m", "property": "electric field gradients and quadrupole couplings", "method": {"name": "r²SCAN+U (U = 1 eV on Pu)", "program": "dft", "known_error": "In our tests on 74 crystals, none a known magnet or with a U, 83 quadrupole couplings lay typically 10% from the measured ones, but small ones can be far off, and in four salts with nearly degenerate d orbitals Fe's Mössbauer splittings were mostly 1.6 to 3 times too large."}, "notes": ["The gradients are for atoms at rest. Vzz is the tensor's principal value of largest size. A coupling is the size of eQVzz/h, for the isotope's tabulated quadrupole moment Q (Stone, IAEA, INDC(NDS)-0833, 2021). A site's number counts its element's sites in the structure's order.", "Spin–orbit coupling is left out, which can move the gradients at and beside Pu. In our tests it moved some heavy elements' by next to nothing, and Bi's in Bi₂Se₃ by over half.", "We haven't compared a gradient at Fr with measurement, so the known error doesn't cover it.", "The gradients are those of the magnetic state, whose order, uneven filling of the orbitals or slight distortion can give a site a gradient or an asymmetry that the structure's symmetry forbids. Where it makes a site's atoms differ, the largest is given. An NQR line leaves out the hyperfine field of that order, which would split it.", "The remaining notes are on the crystal's structure and ground state.", "Nearly all the compounds of Fr from which the hull is built are copies of like elements' compounds, so a missing competing phase is likelier than usual.", "With spin–orbit coupling a gap in r²SCAN+U is usually too narrow, so it needn't be nearer the real one than the gap without.", "r²SCAN+U can choose the wrong magnetic order, or give one to a crystal that really has none."], "caution": "The crystal's structure or ground state is in some doubt; see the notes after the results.", "structure": {"cell": {"a": 14.332, "b": 4.419, "c": 7.592, "beta": 114.28}, "sites": [["Fr", "4i", 0.405, 0, 0.6172], ["Pu", "4i", 0.1508, 0, 0.9917], ["O", "2a", 0, 0, 0], ["O", "4i", 0.093, 0, 0.7303], ["O", "4i", 0.2066, 0, 0.2528], ["O", "4i", 0.3124, 0, 0.0027]], "relaxed_in": "r²SCAN+U (U = 1 eV on Pu)", "starting_structure": "a guess, made by putting other elements into another crystal's structure, with its cell estimated from like compounds, by learned potentials and a fit to DFT's volumes"}, "values": {"sites": {"Fr": {"Vzz_1e21_V_per_m2": 6.48, "asymmetry": 0.68}, "Pu": {"Vzz_1e21_V_per_m2": null}, "O1": {"Vzz_1e21_V_per_m2": -5.53, "asymmetry": 0.19, "Vzz_axis": "at 88° to its shortest bond (to Pu)", "isotope": "17O", "quadrupole_coupling_size_MHz": 3.43, "highest_NQR_line_MHz": 1.02}, "O2": {"Vzz_1e21_V_per_m2": 4.76, "asymmetry": 0.13, "Vzz_axis": "towards a neighbouring Pu", "isotope": "17O", "quadrupole_coupling_size_MHz": 2.95, "highest_NQR_line_MHz": 0.881}, "O3": {"Vzz_1e21_V_per_m2": 4.78, "asymmetry": 0.13, "Vzz_axis": "towards a neighbouring Pu", "isotope": "17O", "quadrupole_coupling_size_MHz": 2.96, "highest_NQR_line_MHz": 0.884}, "O4": {"Vzz_1e21_V_per_m2": -5.93, "asymmetry": 0.15, "Vzz_axis": "at 88° to its shortest bond (to Pu)", "isotope": "17O", "quadrupole_coupling_size_MHz": 3.67, "highest_NQR_line_MHz": 1.1}}}, "ground_state": {"method": "r²SCAN+U", "program": "dft", "energy_above_hull_meV_per_atom": 0, "magnetic_order": "antiferromagnetic"}, "notes_on_the_results": {"notes": ["In 10²¹ V/m², Vzz comes out as +108 (asymmetry 0.19) at Pu. That isn't given as a value, since the f shell may be partly filled, and this calculation can't be relied on for which of its orbitals are filled.", "By Löwdin's projections, O1's p orbital along the axis of Vzz holds 1.73 electrons, and the two across it 1.57 each on average; O3's p orbital along the axis of Vzz holds 1.47 electrons, and the two across it 1.57 each on average; O4's p orbital along the axis of Vzz holds 1.71 electrons, and the two across it 1.55 each on average. These counts move charge from anions to cations, so they compare only between sites with like neighbours, and to about 0.03 electron. In our tests an imbalance of under 0.2 electron followed the gradient poorly.", "The remaining notes are on the crystal's structure and ground state.", "The ground state's moments on plutonium are the spins alone, without the orbital moments that spin–orbit coupling brings. The real moments on plutonium, and their order, may be quite different, or they may vanish.", "An order of the f orbitals strains the crystal by up to 0.4% and shifts atoms by up to 0.03 Å, which is averaged out in the structure that is given.", "The electrons with a U may settle in several states, and this is the lowest that a search found in this cell."]}, "run_times": {"this_property": ["r²SCAN+U single point with electric field gradients (22 atoms, 120 k-points, spin-polarised): 87 s on 16 vCPUs (Intel Xeon).", "r²SCAN+U single point (22 atoms, 120 k-points, spin-polarised): 1.8 min on 16 vCPUs (Intel Xeon).", "Together these used 52 vCPU-minutes."]}}